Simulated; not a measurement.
{"material": "amorphous SiO₂/largely crystalline HfO₂ with an oxide layer of 75% Dy and 25% Sn", "family": "dipole layers between amorphous silica and largely crystalline hafnia", "design": {"dopant": "Dy", "codopant": "Sn", "share": 25}, "added_cations_1e14_per_cm2": {"Dy": 5.44, "Sn": 1.81}, "method": "Learned potentials made this structure. NEP89 quenched the two films, and PET-MAD relaxed them, and then, with every mass set to 25 u, melted the middle of the stack at 5000 K, held it at 3200 K for 4.5 ps, cooled it to 1400 K in 9 ps and then to 100 K, and relaxed it. r²SCAN in our DFT code at 500 eV (PAW, Γ point, dipole correction) then relaxed it for up to 12 steps, towards 0.12 eV/Å. Atoms tagged 0 stayed where the potentials put them, and those tagged 2 moved as one body. The undoped stacks' and crystalline oxides' values were calculated beforehand in our DFT code, with the same PAW files. A threshold shift is the vacuum step of a blank, which is the same stack with a layer of HfO₂, less this stack's. The learned potential is poor for open 4f shells, so it melted Y in place of Dy, and only the DFT relaxation tells the two apart. There Dy is trivalent, with its 4f electrons held in the core, so their levels are left out of the gap.", "check_against_measurements": "This method missed its check: for six elements, differences between mean shifts were 0.32 V off, where 0.25 was allowed and predicting no change gives 0.44. That supports a large change's direction, and not its size. The other quantities are unchecked. Measured with Dy alone, in other stacks: about −0.25 V from a 1 nm cap, of which an unknown share reached the interface (Van Elshocht et al., Journal of Vacuum Science and Technology B 27, 209, 2009). No measured shift was compared for Sn.", "limits": "There is no silicon channel, gate metal or fixed charge, and the layer was put at the interface by hand. The potentials have no explicit long-range electrostatics. PET-MAD's energies favour large dipoles more than r²SCAN's do, so it probably exaggerates differences between layers. The slab's free faces can set its gap. The melt's height is fixed by an assumed volume for each oxide, which the added thickness mostly repeats.", "note": "This is one small glass. Its step scatters from glass to glass by 0.6 to 1.2 V, depending on the layer, so only the mean of many is a prediction. A state's shares are as our DFT code divides it among the atoms, and another division would give other shares.", "caution": "Some of these results are doubtful; see the notes after them.", "zero_of_the_shifts": "The blank only adds HfO₂ to HfO₂, which should shift nothing, yet its vacuum step lies 0.26 ± 0.05 V from that of the stack with no layer, for an unknown cause. So the zero of these shifts is unsure by about that much, and those from the blank were mostly more negative than the measured ones. This layer's mean shift is negative from the blank and positive from the stack with no layer, so the calculation doesn't show which way it moves a threshold.", "threshold_shift_of_all_cells_V": {"mean": -0.245, "standard_error": 0.073, "cells": 123, "mean_from_the_stack_with_no_layer": 0.01}, "r2SCAN": {"vacuum_step_hafnia_less_silica_eV": -2.428, "slab_gap_eV": 3.749, "highest_filled_state_shares": {"O": 0.96, "Si": 0.02, "Hf": 0.0, "Sn": 0.0, "Dy": 0.02}, "lowest_empty_state_shares": {"O": 0.62, "Si": 0.04, "Hf": 0.05, "Sn": 0.24, "Dy": 0.06}, "threshold_shift_V": 0.783, "largest_force_left_eV_per_angstrom": 0.198, "dopants": {"Dy": {"effective_coordination_number": 5.15, "oxygen_bond_angstrom": 2.24, "share_of_its_oxygens_on_Si": 0.37, "share_of_its_oxygens_on_Hf": 0.63}, "Sn": {"effective_coordination_number": 4.3, "oxygen_bond_angstrom": 1.962, "share_of_its_oxygens_on_Si": 0.67, "share_of_its_oxygens_on_Hf": 0.11}}, "Si_O_Si_bridges": 41, "oxygens_on_one_Si": 14, "O_O_bonds": 0}, "structure_from_the_learned_potentials": {"cell_angstrom": [10.5, 10.5, 29.0], "elements": "O Si Si O O Si Si O O Si O O Si O O O O O Si O O O O O O O O O Si O O Si O O O Si Si O O O Si O O O Si O O Si O O Si Si Si O Si O O O O Si O O Si Si Si O Si Si O O O O O O Hf O Hf Hf O O O O Hf Hf O Hf O O O O O O Hf Hf O O Hf Hf O O Hf O O Hf Hf O O O O Hf Hf O O Hf O O Hf O O O O O Hf O O Hf O Hf O Hf O O O O Hf O O O Hf O O O O Hf O O O O O O O Sn O Dy O Dy Dy O O Sn Dy Dy O O Dy", "tags": "011101000001011010001111010101010000000011110111101000111001010111011001112211222121221112221211221122122221111211211122121212111222221211221121111111111111111111111", "positions_angstrom": [[0.079, 10.281, 7.579], [1.707, 2.069, 13.776], [7.463, 6.082, 10.443], [1.086, 3.623, 9.778], [1.404, 2.57, 7.375], [7.067, 3.753, 8.853], [5.028, 10.358, 6.943], [2.867, 2.865, 5.265], [10.083, 4.404, 7.599], [9.795, 4.608, 5.987], [2.537, 8.238, 8.347], [3.131, 1.456, 14.15], [1.362, 2.436, 5.754], [8.67, 9.609, 11.914], [4.416, 1.026, 10.796], [9.0, 10.304, 5.42], [7.187, 7.656, 10.484], [5.268, 10.115, 8.522], [1.043, 3.939, 8.175], [8.203, 4.44, 5.636], [8.601, 9.254, 9.214], [6.198, 5.489, 11.314], [4.073, 4.079, 11.781], [0.747, 9.196, 9.969], [4.459, 1.349, 6.64], [7.506, 1.824, 11.445], [0.972, 0.906, 5.363], [4.214, 8.923, 10.654], [0.024, 10.211, 5.942], [0.732, 5.052, 12.047], [4.045, 9.175, 6.41], [4.542, 5.446, 11.102], [6.815, 3.069, 7.419], [0.403, 8.743, 5.42], [2.076, 5.134, 7.78], [9.358, 0.05, 8.631], [3.682, 5.298, 8.002], [0.218, 3.483, 5.227], [10.279, 6.094, 5.537], [7.656, 1.917, 5.3], [4.194, 8.241, 12.116], [0.106, 7.62, 12.388], [5.635, 0.278, 14.897], [3.857, 6.684, 11.92], [0.621, 7.326, 6.16], [4.065, 5.523, 9.556], [8.464, 3.2, 9.439], [5.04, 10.211, 10.116], [6.518, 10.086, 10.787], [2.228, 7.192, 5.95], [0.017, 6.371, 11.4], [4.264, 2.882, 6.111], [7.805, 0.562, 6.165], [8.265, 0.832, 7.71], [8.823, 2.2, 10.625], [5.799, 3.265, 9.679], [7.275, 5.382, 8.976], [6.435, 10.212, 6.161], [4.238, 3.925, 7.368], [6.224, 7.69, 14.31], [4.31, 6.599, 7.248], [0.871, 6.638, 10.034], [3.308, 7.849, 6.959], [0.795, 3.584, 11.38], [1.081, 7.924, 9.036], [9.689, 0.972, 9.946], [7.058, 3.302, 5.848], [7.814, 9.122, 10.619], [3.085, 9.08, 13.022], [5.545, 3.432, 5.232], [0.199, 7.421, 7.745], [9.853, 2.885, 11.656], [4.306, 7.185, 20.089], [9.797, 2.218, 17.598], [4.151, 3.646, 22.247], [0.269, 3.648, 23.722], [5.557, 8.943, 19.714], [5.558, 5.538, 19.642], [5.566, 5.4, 21.765], [3.036, 5.395, 21.959], [2.71, 0.144, 23.77], [7.586, 7.892, 16.996], [6.814, 1.894, 23.348], [0.468, 5.24, 19.642], [8.288, 5.396, 21.96], [6.815, 8.894, 23.348], [6.666, 3.435, 16.528], [4.304, 0.117, 20.126], [1.855, 5.18, 17.229], [7.96, 7.144, 23.772], [5.52, 3.648, 23.72], [5.563, 1.898, 21.762], [0.207, 2.001, 19.453], [1.566, 8.893, 23.349], [5.931, 2.475, 13.316], [4.68, 3.62, 19.993], [1.565, 5.394, 23.35], [4.152, 7.146, 22.249], [6.825, 7.378, 19.723], [9.145, 3.897, 15.712], [1.565, 1.895, 23.348], [0.269, 0.148, 23.721], [9.619, 3.658, 20.1], [9.402, 3.645, 22.248], [9.401, 7.147, 22.248], [0.268, 7.15, 23.724], [0.314, 1.899, 21.764], [4.594, 8.928, 17.941], [9.553, 10.273, 15.907], [9.227, 8.366, 15.878], [8.165, 3.594, 17.726], [3.038, 8.894, 21.96], [7.398, 2.484, 19.152], [3.174, 0.142, 18.051], [7.96, 0.144, 23.77], [4.381, 5.48, 18.077], [9.896, 1.706, 15.469], [1.526, 6.906, 19.554], [2.71, 7.142, 23.772], [3.037, 1.897, 21.959], [9.913, 8.237, 17.874], [8.287, 8.896, 21.96], [0.34, 8.743, 19.608], [2.711, 3.644, 23.773], [0.543, 0.893, 13.821], [9.401, 0.146, 22.247], [10.04, 0.133, 19.998], [5.727, 1.709, 19.578], [7.267, 5.185, 18.651], [4.15, 0.146, 22.247], [5.518, 0.15, 23.72], [0.316, 5.4, 21.765], [8.287, 1.896, 21.958], [5.518, 7.149, 23.723], [8.358, 6.894, 18.543], [0.315, 8.899, 21.764], [5.038, 8.231, 15.337], [6.634, 10.379, 18.86], [6.816, 5.394, 23.349], [5.566, 8.898, 21.765], [9.732, 5.318, 17.883], [4.544, 1.699, 17.935], [7.961, 3.644, 23.772], [0.292, 5.011, 16.01], [1.797, 2.678, 12.272], [6.615, 6.145, 14.342], [1.065, 3.113, 14.943], [1.654, 3.692, 19.655], [8.293, 1.802, 14.426], [9.562, 7.078, 20.163], [8.954, 5.88, 11.068], [3.805, 10.118, 14.589], [5.65, 8.372, 12.877], [3.229, 3.563, 18.146], [1.84, 1.575, 18.326], [7.08, 3.89, 14.545], [0.383, 9.649, 11.982], [7.546, 8.722, 14.607], [2.768, 10.007, 16.235], [5.383, 2.624, 11.46], [7.145, 0.448, 13.227], [3.045, 7.194, 18.068], [2.06, 9.24, 18.875], [10.368, 6.793, 15.381], [6.297, 9.669, 16.637]]}, "structure_after_r2SCAN": {"cell_angstrom": [10.5, 10.5, 29.0], "elements": "O Si Si O O Si Si O O Si O O Si O O O O O Si O O O O O O O O O Si O O Si O O O Si Si O O O Si O O O Si O O Si O O Si Si Si O Si O O O O Si O O Si Si Si O Si Si O O O O O O Hf O Hf Hf O O O O Hf Hf O Hf O O O O O O Hf Hf O O Hf Hf O O Hf O O Hf Hf O O O O Hf Hf O O Hf O O Hf O O O O O Hf O O Hf O Hf O Hf O O O O Hf O O O Hf O O O O Hf O O O O O O O Sn O Dy O Dy Dy O O Sn Dy Dy O O Dy", "tags": "011101000001011010001111010101010000000011110111101000111001010111011001112211222121221112221211221122122221111211211122121212111222221211221121111111111111111111111", "positions_angstrom": [[0.079, 10.281, 7.579], [1.665, 1.895, 13.699], [7.457, 5.985, 10.37], [1.061, 3.571, 9.771], [1.404, 2.57, 7.375], [7.06, 3.623, 8.885], [5.028, 10.358, 6.943], [2.867, 2.865, 5.265], [10.083, 4.404, 7.599], [9.795, 4.608, 5.987], [2.537, 8.238, 8.347], [3.126, 1.395, 14.124], [1.362, 2.436, 5.754], [8.608, 9.329, 11.808], [4.296, 0.766, 10.822], [9.0, 10.304, 5.42], [7.124, 7.541, 10.238], [5.268, 10.115, 8.522], [1.043, 3.939, 8.175], [8.203, 4.44, 5.636], [8.577, 9.223, 9.11], [6.221, 5.389, 11.258], [4.201, 3.851, 11.8], [0.716, 9.152, 9.944], [4.459, 1.349, 6.64], [7.522, 1.684, 11.555], [0.972, 0.906, 5.363], [4.29, 8.632, 10.581], [0.024, 10.211, 5.942], [0.712, 4.978, 12.025], [4.045, 9.175, 6.41], [4.583, 5.234, 11.089], [6.815, 3.069, 7.419], [0.403, 8.743, 5.42], [2.076, 5.134, 7.78], [9.358, 0.05, 8.631], [3.682, 5.298, 8.002], [0.218, 3.483, 5.227], [10.279, 6.094, 5.537], [7.656, 1.917, 5.3], [4.247, 7.958, 12.058], [0.106, 7.503, 12.433], [5.546, -0.387, 14.844], [3.822, 6.421, 11.925], [0.621, 7.326, 6.16], [4.075, 5.39, 9.562], [8.451, 3.084, 9.498], [4.982, 10.009, 10.093], [6.484, 9.953, 10.755], [2.228, 7.192, 5.95], [0.015, 6.303, 11.383], [4.264, 2.882, 6.111], [7.805, 0.562, 6.165], [8.265, 0.832, 7.71], [8.804, 2.099, 10.695], [5.811, 3.054, 9.699], [7.265, 5.24, 8.939], [6.435, 10.212, 6.161], [4.238, 3.925, 7.368], [6.293, 7.046, 14.106], [4.31, 6.599, 7.248], [0.898, 6.603, 10.04], [3.308, 7.849, 6.959], [0.768, 3.518, 11.366], [1.088, 7.886, 9.032], [9.672, 0.879, 10.008], [7.058, 3.302, 5.848], [7.768, 8.976, 10.471], [3.171, 8.88, 12.909], [5.545, 3.432, 5.232], [0.199, 7.421, 7.745], [9.836, 2.82, 11.7], [4.041, 6.288, 19.962], [9.625, 1.452, 17.449], [3.889, 2.753, 22.105], [0.007, 2.756, 23.58], [5.266, 8.06, 19.57], [5.322, 4.655, 19.495], [5.304, 4.508, 21.622], [2.775, 4.503, 21.817], [2.449, -0.748, 23.628], [7.476, 7.156, 16.823], [6.552, 1.002, 23.206], [0.24, 4.396, 19.473], [8.026, 4.503, 21.818], [6.553, 8.001, 23.206], [6.493, 2.814, 16.306], [4.011, -0.767, 19.978], [1.486, 4.412, 17.44], [7.698, 6.251, 23.629], [5.258, 2.756, 23.578], [5.302, 1.006, 21.62], [-0.048, 1.148, 19.344], [1.304, 8.0, 23.207], [5.761, 1.835, 13.298], [4.429, 2.737, 19.878], [1.303, 4.502, 23.208], [3.89, 6.253, 22.107], [6.541, 6.524, 19.532], [9.001, 3.196, 15.584], [1.303, 1.002, 23.206], [0.008, -0.744, 23.579], [9.358, 2.81, 19.94], [9.14, 2.753, 22.106], [9.14, 6.254, 22.106], [0.007, 6.257, 23.582], [0.053, 1.007, 21.622], [4.286, 8.032, 17.798], [9.802, 9.555, 15.686], [9.175, 7.713, 15.75], [7.94, 2.809, 17.558], [2.776, 8.002, 21.818], [7.132, 1.594, 18.877], [2.938, -0.701, 17.932], [7.699, -0.748, 23.628], [4.138, 4.578, 17.956], [9.866, 1.013, 15.372], [1.278, 6.093, 19.607], [2.448, 6.25, 23.63], [2.775, 1.004, 21.816], [9.702, 7.441, 17.764], [8.025, 8.003, 21.818], [0.104, 7.883, 19.485], [2.449, 2.752, 23.631], [0.632, 0.61, 13.665], [9.139, -0.746, 22.104], [9.788, -0.73, 19.879], [5.503, 0.817, 19.434], [7.034, 4.344, 18.541], [3.888, -0.746, 22.105], [5.257, -0.743, 23.578], [0.054, 4.507, 21.623], [8.025, 1.004, 21.816], [5.257, 6.256, 23.581], [8.101, 6.091, 18.368], [0.054, 8.006, 21.622], [5.113, 7.294, 15.183], [6.363, 9.486, 18.766], [6.554, 4.502, 23.207], [5.304, 8.006, 21.623], [9.433, 4.533, 17.769], [4.303, 0.868, 17.833], [7.699, 2.752, 23.63], [0.078, 4.343, 15.985], [1.776, 2.605, 12.256], [6.802, 5.53, 14.014], [1.006, 2.744, 14.955], [1.398, 2.808, 19.631], [8.26, 1.047, 14.374], [9.285, 6.222, 20.01], [8.955, 5.868, 10.999], [3.664, 10.056, 14.407], [5.736, 7.974, 12.767], [2.959, 2.689, 18.118], [1.605, 0.712, 18.272], [7.041, 3.294, 14.37], [0.279, 9.518, 11.948], [7.549, 8.133, 14.501], [2.711, 9.559, 16.005], [5.382, 2.309, 11.438], [6.994, -0.12, 13.137], [2.77, 6.299, 18.06], [1.748, 8.344, 18.554], [10.268, 6.113, 15.295], [5.986, 8.729, 16.473]]}, "notes_on_the_results": {"known_limit": "Where our DFT code holds a lanthanide's 4f shell in the core, it uses pslibrary's PAW files with an added f projector. That projector was set by agreement with VASP, so a repeat in VASP isn't wholly independent. "}, "run_times": ["melt and quench of 2 cells with the learned potential PET-MAD, 64 runs (165 atoms): 2,145 to 5,283 s each on 4 vCPUs (AMD EPYC, Intel Xeon).", "r²SCAN relaxation in our DFT code, 126 runs (165 atoms): 118 to 1,327 s each on 16 vCPUs (AMD EPYC, Intel Xeon).", "HSE06 single point in our DFT code, 4 runs (165 atoms): 868 to 1,175 s each on 16 vCPUs (AMD EPYC, Intel Xeon)."]}